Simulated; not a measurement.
{"material": "Mo₃Ga on Cd₂SeTe(001)", "family": "metallic compounds on III–V and II–VI semiconductors", "design": {"semiconductor": "Cd2SeTe", "face": "(001)", "contact": "Mo3Ga"}, "name": "Mo₃Ga on Cd₂SeTe(001)", "semiconductor": "Cd2SeTe", "semiconductor_face": "(001)", "contact": "Mo3Ga", "contact_structure": "relaxed from COD 4003990", "contact_space_group": "Pm-3n", "spin": "none, so any magnetic order is left out", "terminating_element": null, "segregated_element": null, "method": "Periodic cells of alternating semiconductor and contact, each with two interfaces and its own orientation of the contact, which takes the strain. The learned potential PET-MAD chose each cell's endings and arrangement. Our DFT code then relaxed all but the semiconductor's middle in r²SCAN (PAW, 480 eV). A barrier joins r²SCAN's Fermi level to the bulk's HSE06 band edges through the electrostatic potential in that middle, with spin–orbit coupling in the valence edge. It and the interface energy are means of the cell's two interfaces. The interface energy is against the bulk semiconductor and the strained contact, whose strain energy is the learned potential's, at the chemical potentials given, which are in the middle of any range that is left free, and against the pure element for any added atoms. That with no reservoir has each cell at the potentials that favour it least, of those that the two crystals allow with the difference between the two mixed elements held as given. A relaxation has settled once its forces are under 0.12 eV/Å and the next step promises under 0.03 eV, or once they are under 0.35 eV/Å and two steps have gained under 0.03 eV.", "check_against_measurements": {"summary": "This method failed its comparison with measurements on such contacts. Against 47 published barriers of cleanly laid contacts on III–V crystals, nearly all pure metals and two on an antimony-covered face, it was 0.30 eV off (root mean square), and 0.19 eV too low on average. The difference between two contacts on one crystal was 0.22 eV off, which is worse than the 0.17 eV of predicting none, though the difference between two semiconductors under one metal did beat that. These compounds, the ordered alloys and interface energies are unchecked. So these values are this method's, and aren't known to be a real contact's.", "properties": {}}, "notes": ["with one cell, the barrier is that of the arrangement found, and another search could give a different one", "every interface is clean and at 0 K; the search lets the outer 3 to 4 Å of each crystal mix, which for a reactive metal can take up most or all of the contact, as that may be only 11 Å thick", "the search is short and can miss the lowest arrangement, and the barriers have no image lowering or band bending", "the k-mesh is shifted to leave out the zone's centre, so states at a band's very edge aren't sampled; a negative barrier means that the Fermi level lies in the band, and its size is rough", "VASP supplied the band edges' small steps from the k-mesh to the true extrema, and the spin–orbit shift", "the two mixed elements' chemical potentials differ as the energies of formation of CdSe and CdTe do, or as nearly as the contact allows", "Cd₂SeTe is an ordered crystal, which stands for the alloy with equal parts", "a parent compound's calculated gap is 0.2 to 0.4 eV too narrow, so this crystal's is probably narrower than the real alloy's", "the comparison with measurements above has no II–VI crystal; in a separate one, electron barriers on ZnS, ZnTe and CdTe were nearly 0.4 eV too low"], "caution": "Some of these results are doubtful; see the notes after them.", "electron_barrier_eV": 0.13, "hole_barrier_eV": 0.97, "hse06_band_gap_eV": 1.1, "interface_energy_J_per_m2": 1.55, "interface_energy_with_no_reservoir_J_per_m2": 1.85, "values_are": "means over the cells", "cells_without_a_result": 0, "barrier_standard_error_eV": 0.14, "barrier_standard_error_is": "from the 0.14 eV by which such a contact's cells usually scatter", "chemical_potentials_against_the_elements_eV": {"Cd": -0.55, "Se": -0.95, "Te": -0.55, "Mo": -0.13, "Ga": -0.38}, "cells": [{"contact_face": "(100)", "contact_strains_percent": [1.9, 1.9], "area_angstrom2": 101.3, "formula": "Cd40Ga24Mo68Se25Te21", "electron_barrier_eV": 0.13, "hole_barrier_eV": 0.97, "interface_energy_J_per_m2": 1.55, "rough_electron_barriers_at_the_semiconductors_upper_and_lower_faces_from_the_field_in_its_middle_eV": [0.0, 0.25], "depth_of_the_deepest_atom_whose_bonding_differs_from_the_bulks_angstrom": 4.6, "k_mesh": [4, 4, 1], "largest_force_eV_per_angstrom": 0.072, "relaxation_settled": true, "thickest_mixed_layer_angstrom": 0.0, "contact_atoms": 92, "contact_atoms_over_3.6_angstrom_from_the_semiconductors": 61, "structure_from_the_learned_potential": {"lattice_angstrom": [[-9.0, 4.501, 0.0], [-4.5, -9.002, 0.0], [-5.569, -0.568, 40.755]], "species": ["Ga", "Ga", "Mo", "Mo", "Mo", "Mo", "Mo", "Mo", "Mo", "Mo", "Ga", "Ga", "Mo", "Mo", "Mo", "Mo", "Mo", "Mo", "Mo", "Mo", "Mo", "Ga", "Ga", "Mo", "Mo", "Ga", "Ga", "Mo", "Se", "Se", "Se", "Cd", "Se", "Se", "Cd", "Cd", "Cd", "Cd", "Te", "Te", "Te", "Te", "Te", "Cd", "Cd", "Cd", "Cd", "Cd", "Se", "Se", "Se", "Se", "Se", "Cd", "Cd", "Cd", "Cd", "Cd", "Te", "Te", "Te", "Te", "Te", "Cd", "Cd", "Cd", "Cd", "Cd", "Se", "Se", "Se", "Se", "Se", "Cd", "Cd", "Cd", "Cd", "Cd", "Te", "Te", "Te", "Te", "Te", "Cd", "Cd", "Cd", "Cd", "Cd", "Se", "Se", "Se", "Se", "Se", "Cd", "Cd", "Cd", "Cd", "Cd", "Te", "Te", "Te", "Te", "Te", "Cd", "Cd", "Cd", "Cd", "Cd", "Se", "Se", "Se", "Te", "Se", "Se", "Mo", "Ga", "Mo", "Ga", "Ga", "Mo", "Ga", "Mo", "Mo", "Mo", "Mo", "Mo", "Mo", "Mo", "Mo", "Mo", "Ga", "Mo", "Mo", "Mo", "Mo", "Ga", "Mo", "Ga", "Mo", "Mo", "Mo", "Ga", "Mo", "Mo", "Mo", "Mo", "Mo", "Mo", "Mo", "Mo", "Ga", "Ga", "Ga", "Ga", "Mo", "Mo", "Mo", "Mo", "Mo", "Mo", "Mo", "Mo", "Mo", "Mo", "Mo", "Mo", "Mo", "Mo", "Mo", "Mo", "Ga", "Ga", "Ga", "Ga", "Mo", "Mo", "Mo", "Mo"], "cartesian_positions_angstrom": [[-8.817, -2.109, -17.995], [-6.556, 2.387, -17.971], [-8.798, 0.697, -17.938], [-4.287, -1.558, -17.93], [-8.819, -4.924, -17.926], [-6.557, -6.054, -17.913], [-2.073, -2.681, -17.916], [-4.333, -7.155, -17.891], [-11.046, -3.805, -17.871], [-6.565, -0.417, -17.882], [-4.301, -4.378, -17.841], [-2.058, 0.14, -17.846], [-6.574, -3.243, -16.598], [-8.78, 3.466, -16.518], [-4.331, 1.308, -16.489], [-11.004, -0.97, -16.498], [-9.299, -3.228, -15.658], [-8.297, -1.027, -15.655], [-10.464, -5.569, -15.626], [-7.122, 1.295, -15.62], [-3.639, -3.201, -15.537], [-9.86, 1.244, -15.523], [-12.228, -3.203, -15.485], [-6.048, -7.623, -15.507], [-2.552, -1.091, -15.51], [-7.7, -5.405, -15.454], [-5.402, -1.067, -15.473], [-4.962, -5.47, -15.46], [-0.476, -0.437, -14.086], [-3.634, 0.706, -14.081], [-2.855, -5.13, -14.002], [-6.016, -3.262, -13.611], [-10.726, -3.899, -13.631], [-6.967, -0.364, -13.571], [-6.378, -6.265, -12.872], [-2.418, -2.323, -12.808], [-6.658, 2.364, -12.774], [-11.186, -2.047, -11.537], [-4.669, -2.344, -11.116], [-9.035, 2.148, -11.096], [-8.854, -6.583, -11.092], [-8.592, -2.238, -10.902], [-4.721, -6.769, -10.656], [-4.517, 0.063, -9.499], [-9.036, -4.452, -9.241], [-8.899, -0.0, -9.243], [-9.095, 4.262, -9.233], [-4.509, -4.364, -9.157], [-11.308, -4.512, -7.818], [-11.204, 0.007, -7.81], [-6.778, -4.492, -7.749], [-6.649, 0.023, -7.813], [-2.355, -0.032, -7.835], [-6.75, 2.25, -6.324], [-11.251, -2.25, -6.324], [-6.75, -6.751, -6.324], [-6.75, -2.25, -6.324], [-2.25, -2.25, -6.324], [-4.5, 2.25, -4.631], [-9.0, -2.25, -4.631], [-4.5, -6.751, -4.631], [-4.5, -2.25, -4.631], [-9.0, 2.25, -4.631], [-9.0, -4.501, -2.94], [-9.0, 0.0, -2.94], [-4.5, -4.501, -2.94], [-4.5, 0.0, -2.94], [0.0, 0.0, -2.94], [-11.251, -4.501, -1.47], [-11.251, 0.0, -1.47], [-6.75, -4.501, -1.47], [-6.75, 0.0, -1.47], [-2.25, 0.0, -1.47], [-6.75, 2.25, 0.0], [-11.251, -2.25, 0.0], [-6.75, -6.751, 0.0], [-6.75, -2.25, 0.0], [-2.25, -2.25, 0.0], [-4.5, 2.25, 1.693], [-9.0, -2.25, 1.693], [-4.5, -6.751, 1.693], [-4.5, -2.25, 1.693], [-9.0, 2.25, 1.693], [-9.0, -4.501, 3.384], [-9.0, 0.0, 3.384], [-4.5, -4.501, 3.384], [-4.5, 0.0, 3.384], [0.0, 0.0, 3.384], [-11.251, -4.501, 4.854], [-11.251, 0.0, 4.854], [-6.75, -4.501, 4.854], [-6.75, 0.0, 4.854], [-2.25, 0.0, 4.854], [-6.75, 2.25, 6.324], [-11.251, -2.25, 6.324], [-6.75, -6.751, 6.324], [-6.75, -2.25, 6.324], [-2.25, -2.25, 6.324], [-4.517, 2.548, 8.039], [-8.963, -2.218, 8.012], [-4.51, -6.449, 8.05], [-4.512, -2.474, 8.095], [-9.014, 2.424, 7.955], [-0.501, 0.256, 9.419], [-4.522, 0.074, 9.177], [-9.046, 0.195, 9.523], [-4.42, -4.648, 10.325], [-8.974, -3.262, 10.579], [-2.475, -0.681, 10.965], [-10.82, -1.088, 11.057], [-6.864, 0.885, 11.144], [-7.252, -5.629, 11.471], [-12.456, -4.596, 11.659], [-5.8, -2.294, 11.724], [-7.705, -3.277, 13.133], [-7.662, -0.407, 13.108], [-5.298, -4.392, 13.137], [-5.309, -7.122, 13.226], [-9.864, -4.915, 13.251], [-0.908, -0.918, 13.201], [-3.063, -2.696, 13.206], [-7.589, 2.433, 13.227], [-9.841, -2.13, 13.256], [-3.126, -5.379, 13.259], [-3.155, 0.164, 13.306], [-5.358, 1.256, 13.336], [-5.334, -1.542, 14.168], [-12.119, -3.764, 14.155], [-7.638, -6.103, 14.216], [-9.845, 0.767, 14.249], [-6.497, -3.806, 15.498], [-7.031, 0.689, 15.538], [-8.2, -1.574, 15.531], [-1.443, 0.691, 15.553], [-2.576, -1.524, 15.56], [-8.735, 2.987, 15.555], [-5.953, 2.942, 15.593], [-10.999, -1.558, 15.575], [-9.317, -3.794, 15.619], [-4.795, -6.041, 15.599], [-3.691, -3.821, 15.572], [-4.248, 0.705, 15.665], [-7.621, -6.028, 16.749], [-5.382, -1.573, 16.726], [-12.119, -3.793, 16.731], [-9.872, 0.71, 16.69], [-7.63, -3.236, 17.969], [-5.392, 1.267, 18.022], [-3.131, -5.484, 17.982], [-0.881, -0.986, 17.979], [-9.88, -4.932, 18.029], [-7.624, -0.424, 17.985], [-5.379, -7.184, 17.994], [-3.119, -2.674, 17.987], [-9.863, -2.114, 17.984], [-7.619, 2.381, 17.984], [-5.376, -4.366, 17.974], [-3.115, 0.131, 18.016], [-7.628, -6.055, 19.22], [-5.374, -1.546, 19.204], [-12.129, -3.798, 19.193], [-9.873, 0.699, 19.219], [-5.94, 2.944, 20.459], [-8.194, -1.551, 20.439], [-1.449, 0.683, 20.405], [-3.695, -3.812, 20.406], [-9.317, -3.792, 20.453], [-7.057, 0.7, 20.453], [-4.806, -6.037, 20.402], [-2.559, -1.541, 20.413], [-6.506, -3.801, 20.41], [-4.246, 0.7, 20.45], [-11.01, -1.548, 20.421], [-8.747, 2.952, 20.411], [-7.652, -6.045, 21.695], [-5.391, -1.538, 21.681], [-12.1, -3.808, 21.689], [-9.858, 0.688, 21.668]]}, "structure_relaxed_in_r2scan": {"lattice_angstrom": [[-9.0, 4.501, 0.0], [-4.5, -9.002, 0.0], [-5.576, -0.512, 40.706]], "species": ["Ga", "Ga", "Mo", "Mo", "Mo", "Mo", "Mo", "Mo", "Mo", "Mo", "Ga", "Ga", "Mo", "Mo", "Mo", "Mo", "Mo", "Mo", "Mo", "Mo", "Mo", "Ga", "Ga", "Mo", "Mo", "Ga", "Ga", "Mo", "Se", "Se", "Se", "Cd", "Se", "Se", "Cd", "Cd", "Cd", "Cd", "Te", "Te", "Te", "Te", "Te", "Cd", "Cd", "Cd", "Cd", "Cd", "Se", "Se", "Se", "Se", "Se", "Cd", "Cd", "Cd", "Cd", "Cd", "Te", "Te", "Te", "Te", "Te", "Cd", "Cd", "Cd", "Cd", "Cd", "Se", "Se", "Se", "Se", "Se", "Cd", "Cd", "Cd", "Cd", "Cd", "Te", "Te", "Te", "Te", "Te", "Cd", "Cd", "Cd", "Cd", "Cd", "Se", "Se", "Se", "Se", "Se", "Cd", "Cd", "Cd", "Cd", "Cd", "Te", "Te", "Te", "Te", "Te", "Cd", "Cd", "Cd", "Cd", "Cd", "Se", "Se", "Se", "Te", "Se", "Se", "Mo", "Ga", "Mo", "Ga", "Ga", "Mo", "Ga", "Mo", "Mo", "Mo", "Mo", "Mo", "Mo", "Mo", "Mo", "Mo", "Ga", "Mo", "Mo", "Mo", "Mo", "Ga", "Mo", "Ga", "Mo", "Mo", "Mo", "Ga", "Mo", "Mo", "Mo", "Mo", "Mo", "Mo", "Mo", "Mo", "Ga", "Ga", "Ga", "Ga", "Mo", "Mo", "Mo", "Mo", "Mo", "Mo", "Mo", "Mo", "Mo", "Mo", "Mo", "Mo", "Mo", "Mo", "Mo", "Mo", "Ga", "Ga", "Ga", "Ga", "Mo", "Mo", "Mo", "Mo"], "cartesian_positions_angstrom": [[-8.81, -2.129, -18.016], [-6.566, 2.372, -17.973], [-8.795, 0.676, -17.961], [-4.301, -1.57, -17.935], [-8.822, -4.94, -17.969], [-6.58, -6.064, -17.946], [-2.059, -2.697, -17.925], [-4.33, -7.184, -17.907], [-11.059, -3.82, -17.894], [-6.567, -0.443, -17.906], [-4.298, -4.398, -17.879], [-2.068, 0.123, -17.871], [-6.558, -3.258, -16.635], [-8.776, 3.435, -16.541], [-4.346, 1.336, -16.534], [-10.995, -0.971, -16.496], [-9.294, -3.246, -15.657], [-8.34, -1.061, -15.635], [-10.492, -5.578, -15.584], [-7.128, 1.261, -15.593], [-3.662, -3.199, -15.531], [-9.869, 1.233, -15.55], [-12.236, -3.199, -15.533], [-6.063, -7.594, -15.509], [-2.558, -1.116, -15.495], [-7.714, -5.403, -15.538], [-5.392, -1.056, -15.543], [-5.03, -5.452, -15.434], [-0.486, -0.398, -14.126], [-3.638, 0.708, -14.131], [-2.89, -5.173, -14.057], [-6.024, -3.272, -13.623], [-10.677, -3.918, -13.618], [-6.983, -0.395, -13.587], [-6.348, -6.258, -12.87], [-2.435, -2.363, -12.812], [-6.68, 2.346, -12.791], [-11.187, -2.056, -11.54], [-4.666, -2.33, -11.074], [-9.045, 2.151, -11.089], [-8.853, -6.609, -11.088], [-8.593, -2.228, -10.87], [-4.712, -6.772, -10.626], [-4.503, 0.062, -9.465], [-9.039, -4.471, -9.248], [-8.9, 0.011, -9.218], [-9.082, 4.255, -9.214], [-4.509, -4.358, -9.136], [-11.3, -4.516, -7.802], [-11.201, 0.009, -7.789], [-6.784, -4.494, -7.736], [-6.644, 0.026, -7.793], [-2.34, -0.029, -7.81], [-6.75, 2.25, -6.324], [-11.251, -2.25, -6.324], [-6.75, -6.751, -6.324], [-6.75, -2.25, -6.324], [-2.25, -2.25, -6.324], [-4.5, 2.25, -4.631], [-9.0, -2.25, -4.631], [-4.5, -6.751, -4.631], [-4.5, -2.25, -4.631], [-9.0, 2.25, -4.631], [-9.0, -4.501, -2.94], [-9.0, 0.0, -2.94], [-4.5, -4.501, -2.94], [-4.5, 0.0, -2.94], [0.0, 0.0, -2.94], [-11.251, -4.501, -1.47], [-11.251, 0.0, -1.47], [-6.75, -4.501, -1.47], [-6.75, 0.0, -1.47], [-2.25, 0.0, -1.47], [-6.75, 2.25, 0.0], [-11.251, -2.25, 0.0], [-6.75, -6.751, 0.0], [-6.75, -2.25, 0.0], [-2.25, -2.25, 0.0], [-4.5, 2.25, 1.693], [-9.0, -2.25, 1.693], [-4.5, -6.751, 1.693], [-4.5, -2.25, 1.693], [-9.0, 2.25, 1.693], [-9.0, -4.501, 3.384], [-9.0, 0.0, 3.384], [-4.5, -4.501, 3.384], [-4.5, 0.0, 3.384], [0.0, 0.0, 3.384], [-11.251, -4.501, 4.854], [-11.251, 0.0, 4.854], [-6.75, -4.501, 4.854], [-6.75, 0.0, 4.854], [-2.25, 0.0, 4.854], [-6.75, 2.25, 6.324], [-11.251, -2.25, 6.324], [-6.75, -6.751, 6.324], [-6.75, -2.25, 6.324], [-2.25, -2.25, 6.324], [-4.512, 2.559, 8.04], [-8.953, -2.226, 7.988], [-4.524, -6.485, 8.061], [-4.513, -2.435, 8.084], [-9.013, 2.37, 7.967], [-0.6, 0.208, 9.419], [-4.544, 0.103, 9.24], [-9.063, 0.151, 9.611], [-4.325, -4.499, 10.3], [-9.016, -3.405, 10.526], [-2.512, -0.942, 10.942], [-10.882, -1.251, 10.924], [-6.791, 0.994, 11.032], [-7.128, -5.78, 11.457], [-12.477, -4.596, 11.638], [-5.931, -2.241, 11.71], [-7.774, -3.315, 13.076], [-7.716, -0.434, 13.049], [-5.263, -4.321, 13.066], [-5.318, -7.071, 13.159], [-9.917, -4.912, 13.156], [-0.923, -0.926, 13.109], [-3.03, -2.673, 13.098], [-7.615, 2.399, 13.122], [-9.82, -2.119, 13.188], [-3.149, -5.354, 13.16], [-3.172, 0.285, 13.141], [-5.326, 1.276, 13.164], [-5.324, -1.542, 14.108], [-12.163, -3.774, 14.06], [-7.698, -6.021, 14.219], [-9.821, 0.791, 14.167], [-6.511, -3.762, 15.452], [-7.074, 0.708, 15.466], [-8.199, -1.543, 15.492], [-1.433, 0.723, 15.488], [-2.582, -1.501, 15.489], [-8.751, 3.011, 15.495], [-5.983, 2.968, 15.528], [-11.01, -1.505, 15.494], [-9.344, -3.775, 15.552], [-4.815, -5.998, 15.53], [-3.702, -3.753, 15.514], [-4.266, 0.723, 15.548], [-7.636, -6.011, 16.669], [-5.388, -1.526, 16.659], [-12.12, -3.748, 16.668], [-9.875, 0.745, 16.645], [-7.639, -3.209, 17.914], [-5.39, 1.3, 17.933], [-3.135, -5.444, 17.906], [-0.895, -0.955, 17.904], [-9.889, -4.896, 17.968], [-7.632, -0.392, 17.938], [-5.391, -7.144, 17.925], [-3.132, -2.638, 17.931], [-9.872, -2.068, 17.908], [-7.631, 2.407, 17.907], [-5.39, -4.324, 17.916], [-3.137, 0.169, 17.934], [-7.632, -6.02, 19.165], [-5.383, -1.521, 19.137], [-12.148, -3.759, 19.114], [-9.887, 0.739, 19.147], [-5.944, 2.979, 20.381], [-8.198, -1.511, 20.388], [-1.455, 0.722, 20.335], [-3.702, -3.772, 20.35], [-9.332, -3.754, 20.387], [-7.067, 0.733, 20.385], [-4.812, -6.009, 20.334], [-2.572, -1.51, 20.346], [-6.52, -3.763, 20.34], [-4.261, 0.73, 20.37], [-11.016, -1.514, 20.342], [-8.753, 2.986, 20.324], [-7.655, -6.01, 21.618], [-5.406, -1.502, 21.622], [-12.105, -3.777, 21.627], [-9.874, 0.728, 21.603]]}}], "notes_on_the_results": {"notes": ["in cell 1 the two interfaces together are rich in the semiconductor's anions, as the search could choose among a face's endings and add atoms; a real contact with fewer to draw on could have another barrier", "at electron barriers under 0.14 eV the Fermi level is inside r²SCAN's own conduction band, whose electrons may hold the barrier up", "the search could add or remove atoms at the chemical potentials given, as if from a reservoir, and the interface energy includes what that gained; had the two crystals been their only source, with pure elements left over or the alloy's proportions shifted, the same cells would give 1.85 J/m², or less if those elements reacted in turn", "along (001) this ordered alloy is a stack of pure planes, and the search tried only three of each face's four endings, so which parent compound's layer meets the contact, and a surplus of up to a plane, may come from that limit or from only a slight preference"]}, "run_times": ["structure search with the learned potential PET-MAD (178 atoms): 1,318 s on 16 vCPUs (AMD EPYC).", "r²SCAN relaxation in our DFT code (178 atoms): 679 s on 60 vCPUs (AMD EPYC).", "r²SCAN single point in our DFT code (178 atoms): 2,001 s on 60 vCPUs (Intel Xeon)."]}